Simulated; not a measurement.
{"formula": "Zr2SnC", "space_group": "P6_3/mmc", "property": "shifts of the vibrations at Γ with pressure", "method": {"name": "harmonic modes at Γ, from force constants by perturbation theory in r²SCAN, in cells with 2% less and more volume, with the shape and atoms relaxed", "program": "The DFT code, with our own scripts for the modes and their slopes", "known_error": "In our only test on a metal, Sb, the slope was nearly twice the measured one, while in 14 insulators without moments, half of 62 measured slopes, all under 10 cm⁻¹ per GPa, were met within 0.4."}, "notes": ["A Grüneisen parameter is −d ln ν/d ln V, and a slope is that times the frequency over the bulk modulus, both at zero pressure and 0 K.", "In our tests, two codes' Grüneisen parameters differed by up to 0.15 for lines above 170 cm⁻¹, and mostly by up to 0.4 for those from 90 to 150, and none under 90 was compared. For a line near 90 cm⁻¹ that pressure softens fast, they were −5.9 and −4.4.", "In our tests on 20 non-magnetic metals in r²SCAN, 1.5 times the k-points along each axis changed the highest line's Grüneisen parameter by 3% or less in 18, and by 10 and 14% in the other two.", "The k-points can move a metal's low modes far: in our tests a denser mesh raised one by half in one metal, and made a large imaginary one real in another.", "The values leave out spin–orbit coupling."], "caution": "Some of these results are doubtful; see the notes after them.", "structure": {"cell": {"a": 3.375, "c": 14.659}, "sites": [["Zr", "4f", "1/3", "2/3", 0.5851], ["Sn", "2c", "1/3", "2/3", 0.25], ["C", "2a", 0, 0, 0]], "relaxed_in": "r²SCAN", "starting_structure": "a calculated one from the Materials Project"}, "values": {"highest_mode_slope_cm-1_per_GPa": 4.7, "highest_mode_gruneisen_parameter": 1.16, "least_gruneisen_parameter_of_modes_from_50_cm-1": 0.88, "modes": [{"frequency_cm-1": 68, "symmetry": "E2g", "allowed_in": "Raman", "gruneisen_parameter": 2.1, "slope_cm-1_per_GPa": 1.1, "kinetic_energy_and_motion": "Sn 99%"}, {"frequency_cm-1": 70, "symmetry": "E2u", "allowed_in": "neither Raman nor infrared", "gruneisen_parameter": 2.1, "slope_cm-1_per_GPa": 1.1, "kinetic_energy_and_motion": "Zr 95%"}, {"frequency_cm-1": 89, "symmetry": "E1u", "allowed_in": "infrared", "gruneisen_parameter": 2.3, "slope_cm-1_per_GPa": 1.5, "kinetic_energy_and_motion": "Sn 62%, Zr 36%"}, {"frequency_cm-1": 118, "symmetry": "B2u", "allowed_in": "neither Raman nor infrared", "gruneisen_parameter": 2.1, "slope_cm-1_per_GPa": 1.9, "kinetic_energy_and_motion": "Zr 95%"}, {"frequency_cm-1": 134, "symmetry": "B1g", "allowed_in": "neither Raman nor infrared", "gruneisen_parameter": 1.5, "slope_cm-1_per_GPa": 1.5, "kinetic_energy_and_motion": "Sn 92%"}, {"frequency_cm-1": 167, "symmetry": "E2g", "allowed_in": "Raman", "gruneisen_parameter": 1.1, "slope_cm-1_per_GPa": 1.4, "kinetic_energy_and_motion": "Zr 99%"}, {"frequency_cm-1": 175, "symmetry": "E1g", "allowed_in": "Raman", "gruneisen_parameter": 1.06, "slope_cm-1_per_GPa": 1.4, "kinetic_energy_and_motion": "Zr 100%"}, {"frequency_cm-1": 193, "symmetry": "A2u", "allowed_in": "infrared", "gruneisen_parameter": 2.11, "slope_cm-1_per_GPa": 3.0, "kinetic_energy_and_motion": "Sn 62%, Zr 36%"}, {"frequency_cm-1": 242, "symmetry": "A1g", "allowed_in": "Raman", "gruneisen_parameter": 0.98, "slope_cm-1_per_GPa": 1.8, "kinetic_energy_and_motion": "Zr 100%"}, {"frequency_cm-1": 259, "symmetry": "B1g", "allowed_in": "neither Raman nor infrared", "gruneisen_parameter": 1.34, "slope_cm-1_per_GPa": 2.5, "kinetic_energy_and_motion": "Zr 92%"}, {"frequency_cm-1": 495, "symmetry": "B2u", "allowed_in": "neither Raman nor infrared", "gruneisen_parameter": 0.88, "slope_cm-1_per_GPa": 3.2, "kinetic_energy_and_motion": "C 95%; stretches Zr–C"}, {"frequency_cm-1": 509, "symmetry": "A2u", "allowed_in": "infrared", "gruneisen_parameter": 0.97, "slope_cm-1_per_GPa": 3.6, "kinetic_energy_and_motion": "C 94%; stretches Zr–C"}, {"frequency_cm-1": 551, "symmetry": "E1u", "allowed_in": "infrared", "gruneisen_parameter": 1.12, "slope_cm-1_per_GPa": 4.5, "kinetic_energy_and_motion": "C 94%; stretches Zr–C"}, {"frequency_cm-1": 552, "symmetry": "E2u", "allowed_in": "neither Raman nor infrared", "gruneisen_parameter": 1.16, "slope_cm-1_per_GPa": 4.7, "kinetic_energy_and_motion": "C 95%; stretches Zr–C"}], "bulk_modulus_GPa": 136, "percent_change_of_axes_for_1_percent_of_volume": {"a": 0.35, "c": 0.29}}, "ground_state": {"method": "r²SCAN", "program": "dft", "energy_above_hull_meV_per_atom": 0, "magnetic_order": "none"}, "notes_on_the_results": {"notes": ["If it's really a metal, free electrons largely hide the infrared lines.", "A separate calculation of its harmonic spectrum, by frozen waves, found no imaginary mode at its own wavevectors."]}, "run_times": {"this_property": ["r²SCAN relaxation in a fixed cell, 3 runs (8 atoms, 900 k-points): from 16 s (2 steps) to 51 s (1 step) on 4 vCPUs, summing to 96 s.", "r²SCAN relaxation in a fixed cell, 4 runs (8 atoms, 900 k-points, 2 steps): 7 to 10 s each on 16 vCPUs (AMD EPYC), summing to 33 s.", "r²SCAN DFPT Γ-point phonons with their ground state, 3 runs (8 atoms, 900 k-points): 4.0 to 4.6 min each on 16 vCPUs (AMD EPYC), summing to 13 min.", "Together these used 3.7 vCPU-hours."]}}